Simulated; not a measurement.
{"formula": "Ti5FeSn3", "space_group": "Pbcm", "property": "Bader charges", "method": {"name": "r²SCAN, with Bader's analysis of the density", "program": "our DFT code", "known_error": "In our tests on over 100 crystals, our DFT code's and VASP's mean charges of an element differed by 0.01 e in the median, and by about 0.3 e at most, in perchlorates, where our DFT code's match a calculation with all the electrons."}, "notes": ["Sites are numbered by element in the order of the structure's list, and are given only where an element's atoms differ by 0.05 e or more.", "A Bader charge is not an oxidation state: in a salt it's usually smaller, and in an alloy it also counts how the atoms share the space.", "Our own script averages the atoms' charges, and gives any maximum of the density on a bond between two like atoms of a non-metal or metalloid to those atoms.", "The values leave out spin–orbit coupling.", "The remaining notes are on the crystal's structure and ground state.", "r²SCAN can give a metal moments that are too large, or that the real one lacks, and can choose the wrong order."], "caution": "Some of these results are doubtful; see the notes after them.", "values": {"mean_charges_e": null}, "structure": {"cell": {"a": 14.227, "b": 8.158, "c": 5.542}, "sites": [["Ti", "4c", 0.0818, 0.25, 0], ["Ti", "4c", 0.4135, 0.25, 0], ["Ti", "4d", 0.109, 0.5983, 0.25], ["Ti", "4d", 0.2603, 0.0085, 0.25], ["Ti", "4d", 0.3715, 0.6335, 0.25], ["Fe", "4c", 0.768, 0.25, 0], ["Sn", "4d", 0.0676, 0.9341, 0.25], ["Sn", "4d", 0.2501, 0.3634, 0.25], ["Sn", "4d", 0.4511, 0.9468, 0.25]], "relaxed_in": "r²SCAN", "starting_structure": "a calculated one from the Materials Project"}, "ground_state": {"method": "r²SCAN", "program": "our DFT code", "energy_above_hull_meV_per_atom": 0, "magnetic_order": "antiferromagnetic", "kind_of_order_is_decided_in_this_method": false}, "notes_on_the_results": {"notes": ["A run for this analysis departs from the ground state's: a moment differs by 1.04 μB. So one of the two isn't converged, or they are in different states. For that reason its figures, which follow, don't count as the crystal's values.", "Bader charges, in e, as each element's mean: Ti +1.06, Fe −0.93 and Sn −1.46.", "Where an element's atoms differ, their charges by site are: Ti1 +0.92, Ti2 +0.98, Ti3 +1.07, Ti4 +1.14 and Ti5 +1.19.", "The atoms' regions have mean volumes, in Å³, of: Ti 12.3, Fe 17.3 and Sn 27.4.", "The remaining notes are on the crystal's structure and ground state.", "The crystal's relaxation began in space group P6_3/mcm with 18 atoms in the primitive cell, and didn't keep that symmetry.", "The magnetic order is undecided, since the lowest states are too close to rank with confidence.", "Against the structure on which the magnetic orders were first compared, the lowest one's relaxation shifts atoms by up to 0.25 Å."]}, "run_times": {"this_property": ["Our DFT code, r²SCAN single point with Bader charges (72 atoms, 108 k-points, spin-polarised): 27 min on 32 vCPUs (AMD EPYC)."]}}